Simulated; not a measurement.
{"step": "(CH3)2NNH2* → N(CH3)2* + NH2*", "covered_by": "tmm*, 3 in the cell, or 2.9 a nm²", "abbreviations": {"tmm": "trimethylenemethane, C4H6"}, "face": "Ru(0001)", "about": "Part of a network of reactions for the thermal atomic layer deposition of Ru on itself. The slab was cut from the crystal at rev-vdW-DF2's lattice (a = 2.711, c = 4.276 Å), and is 6.4 Å thick, with its lowest 50% of atoms held. In rev-vdW-DF2's tests of this slab with Cl, CO and an adatom, a finer k-mesh than the energies' moved an energy of adsorption by up to 0.01 eV (0.5%), a wider cell (where the site was the same) by 0.01 eV (0.6%), and more held layers by 0.07 eV (3.3%), where the percentages are of those energies' mean size.", "method": "Plane-wave PAW DFT in our DFT code. rev-vdW-DF2 made the structures and vibrations, from starts that learned potentials proposed, and r²SCAN+rVV10, optB88-vdW and RPBE are single points on those structures. optB88-vdW is close kin to rev-vdW-DF2, so their agreement shows little. RPBE has no dispersion, so it binds large fragments too weakly, to the slab and to each other. A star marks what is adsorbed. Energies are electronic, with no zero-point energy unless they say so. PET-MAD ran with D3 dispersion. The slab is Ru64, with its lowest 32 atoms held, in a cell of 1.02 nm² by 25 Å, with a dipole correction. Its k-mesh is 2×2 shifted for structures and 3×3 shifted for energies, which are extrapolated from a Gaussian smearing of 0.2 eV. Each energy had a search for lower electronic states. rev-vdW-DF2's also tested for a magnet, and the other methods have spin only where it found one. In a bond or a structure the slab's atoms are marked (s) and the layer's (l), and z is from the slab's highest atom under the layer alone. Atoms count as bonded within 1.22 times the sum of their covalent radii plus 0.1 Å, and hollows of different stacking aren't told apart. Wavenumbers are with the slab held still, so by the reduced mass the stretch of a bond to one of its atoms is too low, by up to about half where that atom is much the lighter. The layer is held still too, so the stretch of a heavy atom's bond to one of its light atoms can be several times too low. The layer's copies are spectators, and whatever the equation names is added to them. Every structure has that same count, which stay whole on the slab but are arranged anew, and its energy is taken against the layer alone, as its own search arranged it, which needn't be the lowest way. What is added can squeeze the spectators into the rest of a small cell, which can cost more than on a wide face at this coverage. Only a metal atom that is added, bare or in a complex, may bond to spectators, and not if one of its ligands is their like. Any other bond to one counts as another species, and so as another step. Whether such a layer would form, or last at a process's temperature, isn't tested here. Each reactant and product is at its lowest found, in a cell of its own with the whole layer.", "the_layer_alone_in_rev-vdW-DF2": {"copies_by_their_bonds": {"C to 1 Ru (×3)": 2, "C to 1 Ru (×4)": 1}}, "search": "The learned potential PET-MAD began 18 scans and 40 guesses with the bonds half made, tried tops in 80 further arrangements of the spectators, and refined the lowest. DFT tried 3 of its lowest paths, and a lower one may exist. Moves between sites, of the spectators too, are taken to be faster than the step.", "known_errors": ["Against 15 barriers of small molecules on Ru, Rh, Ir and NiAl, derived from measurements (three are those of functionals that match molecular beams, one of them RPBE), the mean absolute error was 0.41 eV (46% of the mean size) in rev-vdW-DF2, 0.50 (55%) in r²SCAN+rVV10, 0.35 (39%) in optB88-vdW and 0.16 (18%) in RPBE. On average rev-vdW-DF2 put the 7 from the gas 0.56 eV (77%) too low, the 5 splittings on the surface 0.29 eV (31%) too low and the 3 recombinations 0.28 eV (22%) too high. In rev-vdW-DF2, 29 differences between them of over 0.2 eV (0.87 on average) were 58% off, and 86% had the right sign. So rev-vdW-DF2 missed our pass mark (0.2 eV and 25%, with differences under 50% off and 85% right in sign). RPBE met it. Trends between faces are barely tested. No measured case had a halogen, a precursor or a large ligand, or was on Mo or a silicide.", "That check is of clean faces. Among spectators only two values were checked, water's binding among O on Ru and CO's barrier to burning among O on Rh (with 0.44 of a layer, against the measured 0.5), and the mean absolute error was 0.18 eV (20% of the mean size) in rev-vdW-DF2, 0.33 (37%) in r²SCAN+rVV10, 0.18 (21%) in optB88-vdW and 0.27 (30%) in RPBE. These are too few for a pass.", "A lower arrangement may exist. A fragment that is no step's reactant has seldom had such a start.", "Of 161 random states and tops on covered faces, a search twice as long from another seed found one lower by over 0.1 eV for 29 (18%), by 1.12 eV at most, and only a higher one for 25. It found one for 1 of the 2 that had none.", "In 14 random cases with no spin in the narrower cells, VASP's r²SCAN+rVV10 gave the saddles' heights over their two ends within 0.008 eV of this program's on average (1.0% of their mean size), and 0.04 eV at worst."], "outcome": "The top is a saddle that was converged on DFT's forces, with a negative curvature along its mode. DFT relaxations from its two sides gave the structures before and after it. Those could stop at 0.05 eV/Å, so either may be a shelf and no true minimum.", "top_above_the_reactants_eV": {"covered": {"rev-vdW-DF2": 0.52, "r²SCAN+rVV10": 0.59, "optB88-vdW": 0.52, "RPBE": 0.83, "range": "0.31 eV, 50% of their mean size (0.07 eV without RPBE)"}, "clean": {"rev-vdW-DF2": 0.34, "r²SCAN+rVV10": 0.44, "optB88-vdW": 0.3, "RPBE": 0.34}}, "top_above_the_free_molecule_eV": {"covered": {"rev-vdW-DF2": -0.02, "r²SCAN+rVV10": -0.29, "optB88-vdW": -0.06, "RPBE": 2.12, "range": "2.41 eV, 387% of their mean size (0.27 eV without RPBE)", "signs": "differ, but only by RPBE's"}, "clean": {"rev-vdW-DF2": -1.47, "r²SCAN+rVV10": -1.63, "optB88-vdW": -1.51, "RPBE": -0.15}}, "rise_of_the_top_from_the_clean_face_eV": {"rev-vdW-DF2": 1.44, "r²SCAN+rVV10": 1.34, "optB88-vdW": 1.45, "RPBE": 2.27, "range": "0.93 eV, 57% of their mean size (0.11 eV without RPBE)", "signs": "agree"}, "rates": {"about": "By transition-state theory, at kT/h over the highest in free energy of the top and the two sides, with no tunnelling, diffusion or count of equivalent paths. Where two fragments meet, a constant is per site, and is to be multiplied by both coverages. The adsorbate's atoms vibrate harmonically on a rigid slab, with imaginary modes and those under 50 cm⁻¹ raised to that, which understates the entropy of what is loosely bound. They leave out the layer's own vibrations and the entropy of its arrangements. The products apart have no energy here, so no rise to them is counted.", "°C": [200, 300, 400], "forward": {"rev-vdW-DF2_zero_point_change_to_the_top_eV": -0.08, "rev-vdW-DF2_prefactor_over_the_top_at_300_°C_per_s": "2.3e+12", "log10_rate_constant_per_s": {"rev-vdW-DF2": [7.6, 8.5, 9.1], "r²SCAN+rVV10": [6.9, 7.9, 8.6], "optB88-vdW": [7.7, 8.5, 9.1], "RPBE": [4.4, 5.8, 6.8], "range": [3.3, 2.7, 2.3], "range_without_RPBE": [0.8, 0.6, 0.5]}}, "from_the_gas": {"about": "Of an ideal gas that is trapped at every collision, and then either leaves or takes this step, on 15 sites a nm². It assumes a free way to where the path begins, which may be a ready hole in the layer, so the real chance may be orders of magnitude lower.", "collisions_per_site_and_s_at_10_Pa": [10000.0, 9500.0, 8700.0], "log10_chance_per_collision_if_the_way_in_is_free": {"rev-vdW-DF2": [-5.4, -5.3, -5.3], "r²SCAN+rVV10": [-2.6, -3.1, -3.3], "optB88-vdW": [-5.0, -5.0, -5.0], "RPBE": [-28.2, -24.2, -21.3], "range": [25.6, 21.1, 18.0], "range_without_RPBE": [2.8, 2.2, 2.0]}}}, "in_rev-vdW-DF2": {"apart": {"(CH3)2NNH2*": "N to 1 Ru", "NH2*": "N to 2 Ru"}, "along_the_path": {"before": {"eV_against_the_top_on_the_structures_mesh": -0.53, "parting_N5–N10_Å": 1.46, "bonded": "N to 1 Ru"}, "top": {"eV_against_the_top_on_the_structures_mesh": 0.0, "parting_N5–N10_Å": 1.92, "bonded": "N to 1 Ru (×2)"}, "after": {"eV_against_the_top_on_the_structures_mesh": -1.17, "parting_N5–N10_Å": 3.09, "bonded": "N to 1 Ru; N to 2 Ru"}}, "at_the_top": {"bonds_to_the_slab_Å": {"N5–Ru(s)": [2.26], "N10–Ru(s)": [2.0]}, "own_bonds_Å": {"C1–N5": 1.46, "N5–C6": 1.46}, "bader_charge_e": -0.16, "bader_charges_e": {"C1": 0.32, "N5": -0.76, "C6": 0.31, "N10": -0.8}, "work_function_eV": {"the_layer_alone": 4.04, "with_it": 3.43}, "wavenumbers_cm-1": "342i 119 172 183 187 230 272 325 349 385 484 521 584 806 878 889 994 1046 1087 1142 1170 1351 1365 1389 1425 1431 1442 1456 2785 2874 2880 2944 2968 3048 3315 3420", "to_the_nearest_spectators_Å": ["H7–H(l) 1.86", "H4–H(l) 1.88", "H11–C(l) 2.25"], "structure_Å": "C1 0.00 0.00 3.36; H2 -0.16 0.71 4.19; H3 0.57 -0.85 3.76; H4 -0.97 -0.36 3.00; N5 0.74 0.63 2.27; C6 1.94 1.24 2.83; H7 2.68 0.48 3.11; H8 2.42 1.90 2.07; H9 1.71 1.83 3.74; N10 -0.28 2.23 1.96; H11 -1.09 2.03 2.56; H12 0.34 2.89 2.43; Ru(s) 0.74 -0.01 0.11; Ru(s) -0.56 2.31 -0.01; H(l) 2.88 -1.23 2.40; H(l) -2.47 -1.30 2.37; C(l) -3.27 1.73 2.08"}}, "notes": ["In RPBE the reactant lies above the free molecule at this structure, so barriers and rates from that state mean little there."], "doubts": ["The barrier to getting through the layer from the gas has no estimate here, and may be what limits this step."], "run_times": ["a search for a fragment's layers with the learned potential PET-MAD (124 atoms): 1,843 s on 16 vCPUs (AMD EPYC).", "anneals by molecular dynamics, and relaxations with a learned potential, and not DFT (94 atoms): 102 s on one shared H100.", "relaxations with a learned potential, and not DFT (94 atoms): 1 s on one shared H100.", "rev-vdW-DF2 relaxation of a slab in our DFT code, 4 runs (94 atoms): 94 to 155 s each on 16 vCPUs (AMD EPYC).", "rev-vdW-DF2 single point on a slab in our DFT code, with a search for lower electronic states, 3 runs (94 to 106 atoms): 31 to 339 s each on 16 vCPUs (AMD EPYC).", "a search for a fragment's poses with the learned potential PET-MAD (76 atoms): 376 s on 16 vCPUs (AMD EPYC).", "a search for a step's saddles with the learned potential PET-MAD, 2 runs (76 to 106 atoms): 969 to 1,240 s each on 16 vCPUs (AMD EPYC).", "a search for a fragment's poses among spectators with the learned potential PET-MAD (106 atoms): 468 s on 16 vCPUs (AMD EPYC).", "rev-vdW-DF2 search for a saddle and its ends in our DFT code, with the learned potential PET-MAD choosing the steps (106 atoms): 1,258 s on 16 vCPUs (Intel Xeon).", "r²SCAN+rVV10 single point on a slab in our DFT code, with a search for lower electronic states, 2 runs (94 to 106 atoms): 135 to 177 s each on 16 vCPUs (AMD EPYC).", "optB88-vdW single point on a slab in our DFT code, with a search for lower electronic states, 2 runs (94 to 106 atoms): 70 to 79 s each on 16 vCPUs (AMD EPYC).", "RPBE single point on a slab in our DFT code, with a search for lower electronic states, 2 runs (94 to 106 atoms): 39 to 88 s each on 16 vCPUs (AMD EPYC, Intel Xeon).", "rev-vdW-DF2 force constants of an adsorbate by finite differences in our DFT code, 2 runs (106 atoms): 717 to 963 s each on 16 vCPUs (AMD EPYC, Intel Xeon)."]}